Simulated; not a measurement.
{"series": "Crystals in Pnma with 4+8 Y and 4 X in the primitive cell: Hall coefficients", "what_changes": "the element X, and at times its site or the structure's type", "about": "These values are gathered from the members' own records, and the series may have further members that aren't given here. A pair of members is compared in the methods that have both. The methods disagree on it if two put it in opposite orders, each by more than any stated margin, and it's otherwise too close to tell if one is within that margin. Signs are counted likewise. A percentage is null where the mean size is within the margin. Agreement between methods doesn't show that they're right.", "quantities": [{"quantity": "the mean weak-field Hall coefficient at 295 K, for equal mean free paths, in 1e-10 m³/C", "methods_and_checks": ["Plane-wave PAW DFT, on perfect crystals at zero pressure, some of which may really be disordered, or stable only at another pressure or temperature. The main method is r²SCAN. Every method takes the main one's 0 K lattice. The transport is semiclassical, and the scattering isn't calculated: all states are assumed to have equal paths. The mean is a third of the Hall tensor's trace, and is negative for electrons. Our Hall coefficients missed their lab check, which was fixed beforehand for equal paths. In 15 nonmagnetic compounds at room temperature, two of them silicides and none an aluminide, the main method's differed from the measured ones by a median 59%, with one sign wrong, and 5 of 14 elements' signs were wrong too. For equal times the compounds' differed by 57%, with no sign wrong. With the phonons' own scattering they differed by 39%, with no sign wrong, in the 14 that gave a value. Most of the measurements are of films or were read off figures, and three doubtful ones were left out. Other studies of three of our worst misses, which we looked for only afterwards, differ from those used by up to tenfold and lie nearer to ours, so these figures may overstate our errors up to twofold."], "members": [{"member": "Y3Ru (Pnma)", "note": "In HSE06 the program warned of a possible lower state, with a gap or unpaired spins, though true metals can get that warning too. None was searched for. In r²SCAN its bands' parts of the mean Hall coefficient for equal paths nearly cancel, so unequal scattering could change even its sign.", "r²SCAN": -2.2, "PBEsol": -3.27, "LAK": -1.62, "HSE06": -1.56, "r²SCAN with spin–orbit coupling": -3.41}, {"member": "Y3Os (Pnma)", "note": "In HSE06 the program warned of a possible lower state, with a gap or unpaired spins, though true metals can get that warning too. None was searched for. In r²SCAN its bands' parts of the mean Hall coefficient for equal paths nearly cancel, so unequal scattering could change even its sign.", "r²SCAN": -5.33, "PBEsol": -5.2, "LAK": -5.03, "HSE06": -5.16, "r²SCAN with spin–orbit coupling": -9.24}, {"member": "Y3Ir (Pnma)", "note": "In HSE06 the program warned of a possible lower state, with a gap or unpaired spins, though true metals can get that warning too. None was searched for. For a field along at least one axis, the Hall coefficient's sign depends on the scattering. In r²SCAN its bands' parts of the mean Hall coefficient for equal paths nearly cancel, so unequal scattering could change even its sign. In r²SCAN with spin–orbit coupling the Hall tensor's terms change sharply with energy, which our row of energies may not resolve, so at 295 K it may be 10% off or more.", "r²SCAN": 0.461, "PBEsol": 1.16, "LAK": -0.772, "HSE06": -2.01, "r²SCAN with spin–orbit coupling": 0.738}], "agreement": {"margin": 0.05, "all methods": {"on_each_member's_sign": {"agree": 2, "disagree": 1}, "on_each_pair's_order": {"agree": 2, "disagree": 1}}, "PBEsol against r²SCAN": {"on_each_member's_sign": {"agree": 3, "disagree": 0}, "on_each_pair's_order": {"agree": 3, "disagree": 0}, "mean_difference": -0.0803, "mean_absolute_difference_as_percent_of_the_mean_size": 23.8, "mean_absolute_difference_in_changes_between_members_as_percent_of_their_mean_size": 30.5}, "LAK against r²SCAN": {"on_each_member's_sign": {"agree": 2, "disagree": 1}, "on_each_pair's_order": {"agree": 3, "disagree": 0}, "mean_difference": -0.118, "mean_absolute_difference_as_percent_of_the_mean_size": 26.4, "mean_absolute_difference_in_changes_between_members_as_percent_of_their_mean_size": 31.3}, "HSE06 against r²SCAN": {"on_each_member's_sign": {"agree": 2, "disagree": 1}, "on_each_pair's_order": {"agree": 2, "disagree": 1}, "mean_difference": -0.554, "mean_absolute_difference_as_percent_of_the_mean_size": 41.1, "mean_absolute_difference_in_changes_between_members_as_percent_of_their_mean_size": 53.7}, "r²SCAN with spin–orbit coupling against r²SCAN": {"on_each_member's_sign": {"agree": 3, "disagree": 0}, "on_each_pair's_order": {"agree": 3, "disagree": 0}, "mean_difference": -1.61, "mean_absolute_difference_as_percent_of_the_mean_size": 67.5, "mean_absolute_difference_in_changes_between_members_as_percent_of_their_mean_size": 72.3}}}, {"quantity": "the mean weak-field Hall coefficient at 295 K, for equal relaxation times, in 1e-10 m³/C", "methods_and_checks": ["Plane-wave PAW DFT, on perfect crystals at zero pressure, some of which may really be disordered, or stable only at another pressure or temperature. The main method is r²SCAN. Every method takes the main one's 0 K lattice. The transport is semiclassical, and the scattering isn't calculated: all states are assumed to have equal times. The mean is a third of the Hall tensor's trace, and is negative for electrons. Our Hall coefficients missed their lab check, which was fixed beforehand for equal paths. In 15 nonmagnetic compounds at room temperature, two of them silicides and none an aluminide, the main method's differed from the measured ones by a median 59%, with one sign wrong, and 5 of 14 elements' signs were wrong too. For equal times the compounds' differed by 57%, with no sign wrong. With the phonons' own scattering they differed by 39%, with no sign wrong, in the 14 that gave a value. Most of the measurements are of films or were read off figures, and three doubtful ones were left out. Other studies of three of our worst misses, which we looked for only afterwards, differ from those used by up to tenfold and lie nearer to ours, so these figures may overstate our errors up to twofold."], "members": [{"member": "Y3Ru (Pnma)", "note": "In HSE06 the program warned of a possible lower state, with a gap or unpaired spins, though true metals can get that warning too. None was searched for. In r²SCAN its bands' parts of the mean Hall coefficient for equal paths nearly cancel, so unequal scattering could change even its sign.", "r²SCAN": -2.79, "PBEsol": -4.26, "LAK": -2.79, "HSE06": -1.94, "r²SCAN with spin–orbit coupling": -4.09}, {"member": "Y3Os (Pnma)", "note": "In HSE06 the program warned of a possible lower state, with a gap or unpaired spins, though true metals can get that warning too. None was searched for. In r²SCAN its bands' parts of the mean Hall coefficient for equal paths nearly cancel, so unequal scattering could change even its sign.", "r²SCAN": -5.06, "PBEsol": -5.74, "LAK": -5.05, "HSE06": -4.21, "r²SCAN with spin–orbit coupling": -8.23}, {"member": "Y3Ir (Pnma)", "note": "In HSE06 the program warned of a possible lower state, with a gap or unpaired spins, though true metals can get that warning too. None was searched for. For a field along at least one axis, the Hall coefficient's sign depends on the scattering. In r²SCAN its bands' parts of the mean Hall coefficient for equal paths nearly cancel, so unequal scattering could change even its sign. In r²SCAN with spin–orbit coupling the Hall tensor's terms change sharply with energy, which our row of energies may not resolve, so at 295 K it may be 10% off or more.", "r²SCAN": 10.0, "PBEsol": 11.7, "LAK": 6.42, "HSE06": 8.15, "r²SCAN with spin–orbit coupling": -3.49}], "agreement": {"margin": 0.05, "all methods": {"on_each_member's_sign": {"agree": 2, "disagree": 1}, "on_each_pair's_order": {"agree": 3, "disagree": 0}}, "PBEsol against r²SCAN": {"on_each_member's_sign": {"agree": 3, "disagree": 0}, "on_each_pair's_order": {"agree": 3, "disagree": 0}, "mean_difference": -0.15, "mean_absolute_difference_as_percent_of_the_mean_size": 21.6, "mean_absolute_difference_in_changes_between_members_as_percent_of_their_mean_size": 21.0}, "LAK against r²SCAN": {"on_each_member's_sign": {"agree": 3, "disagree": 0}, "on_each_pair's_order": {"agree": 3, "disagree": 0}, "mean_difference": -1.19, "mean_absolute_difference_as_percent_of_the_mean_size": 20.1, "mean_absolute_difference_in_changes_between_members_as_percent_of_their_mean_size": 23.8}, "HSE06 against r²SCAN": {"on_each_member's_sign": {"agree": 3, "disagree": 0}, "on_each_pair's_order": {"agree": 3, "disagree": 0}, "mean_difference": -0.05, "mean_absolute_difference_as_percent_of_the_mean_size": 19.9, "mean_absolute_difference_in_changes_between_members_as_percent_of_their_mean_size": 17.9}, "r²SCAN with spin–orbit coupling against r²SCAN": {"on_each_member's_sign": {"agree": 2, "disagree": 1}, "on_each_pair's_order": {"agree": 3, "disagree": 0}, "mean_difference": -5.99, "mean_absolute_difference_as_percent_of_the_mean_size": 100.6, "mean_absolute_difference_in_changes_between_members_as_percent_of_their_mean_size": 80.9}}}, {"quantity": "the transverse magnetoresistance at 295 K, in 10 T and for a path of 10 nm, in %", "methods_and_checks": ["Plane-wave PAW DFT, on perfect crystals at zero pressure, some of which may really be disordered, or stable only at another pressure or temperature. The main method is r²SCAN. Every method takes the main one's 0 K lattice. The transport is semiclassical, and the scattering isn't calculated: all states are assumed to have equal paths. It's a mean over three axes at right angles, and has no lab check."], "members": [{"member": "Y3Ru (Pnma)", "note": "In HSE06 the program warned of a possible lower state, with a gap or unpaired spins, though true metals can get that warning too. None was searched for.", "r²SCAN": 4.6, "PBEsol": 4.5, "LAK": 4.9, "HSE06": 5.0, "r²SCAN with spin–orbit coupling": 5.3}, {"member": "Y3Os (Pnma)", "note": "In HSE06 the program warned of a possible lower state, with a gap or unpaired spins, though true metals can get that warning too. None was searched for.", "r²SCAN": 3.9, "PBEsol": 3.9, "LAK": 4.2, "HSE06": 4.0, "r²SCAN with spin–orbit coupling": 4.1}, {"member": "Y3Ir (Pnma)", "note": "In HSE06 the program warned of a possible lower state, with a gap or unpaired spins, though true metals can get that warning too. None was searched for.", "r²SCAN": 4.8, "PBEsol": 4.7, "LAK": 4.7, "HSE06": 4.8, "r²SCAN with spin–orbit coupling": 4.9}], "agreement": {"margin": 0.01, "all methods": {"on_each_member's_sign": {"agree": 3, "disagree": 0}, "on_each_pair's_order": {"agree": 2, "disagree": 1}}, "PBEsol against r²SCAN": {"on_each_member's_sign": {"agree": 3, "disagree": 0}, "on_each_pair's_order": {"agree": 3, "disagree": 0}, "mean_difference": -0.0667, "mean_absolute_difference_as_percent_of_the_mean_size": 1.5, "mean_absolute_difference_in_changes_between_members_as_percent_of_their_mean_size": 11.1}, "LAK against r²SCAN": {"on_each_member's_sign": {"agree": 3, "disagree": 0}, "on_each_pair's_order": {"agree": 2, "disagree": 1}, "mean_difference": 0.167, "mean_absolute_difference_as_percent_of_the_mean_size": 5.3, "mean_absolute_difference_in_changes_between_members_as_percent_of_their_mean_size": 44.4}, "HSE06 against r²SCAN": {"on_each_member's_sign": {"agree": 3, "disagree": 0}, "on_each_pair's_order": {"agree": 2, "disagree": 1}, "mean_difference": 0.167, "mean_absolute_difference_as_percent_of_the_mean_size": 3.8, "mean_absolute_difference_in_changes_between_members_as_percent_of_their_mean_size": 44.4}, "r²SCAN with spin–orbit coupling against r²SCAN": {"on_each_member's_sign": {"agree": 3, "disagree": 0}, "on_each_pair's_order": {"agree": 2, "disagree": 1}, "mean_difference": 0.333, "mean_absolute_difference_as_percent_of_the_mean_size": 7.5, "mean_absolute_difference_in_changes_between_members_as_percent_of_their_mean_size": 66.7}}}]}